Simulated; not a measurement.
{"formula": "EuI2", "space_group": "Pnma", "property": "electronic permittivity and Born charges", "method": {"name": "HSE06 perturbation theory, with the ions held, on the structure from r²SCAN+rVV10, in its magnetic order", "program": "dft", "known_error": "In our tests of HSE06 on 15 magnetic insulators, beside four in which it gave no value or didn't finish, the electronic permittivity was typically 6% from the measured one, and no crystal's mean error was much over 10%, except in two compounds of Eu, whose values were 20 and 51% too high."}, "notes": ["The indices and the reflectance, at normal incidence, hold well below the gap and above the vibrations, and the polarisability is by Clausius and Mossotti's relation. A single permittivity is a mean over directions, and the single index and the reflectance follow from the mean electronic permittivity. The principal indices are listed lowest first, and the birefringence is their spread.", "Tensors have x along a and y in the plane of a and b, and a Born tensor is that of the atom at its site's listed position, with a row for each direction of the field. An element's sites are numbered in the structure's order.", "The structure's stability wasn't tested in HSE06.", "The values leave out spin–orbit coupling.", "The remaining notes are on the crystal's structure and ground state.", "r²SCAN can make the volume of a compound of divalent Eu 5% too small.", "r²SCAN puts europium's filled 4f states too high, so the real gap may be much wider than r²SCAN's.", "With spin–orbit coupling a gap in r²SCAN+rVV10 is usually too narrow, so it needn't be nearer the real one than the gap without.", "r²SCAN+rVV10 can choose the wrong magnetic order, or give one to a crystal that really has none."], "caution": "Some of these results are doubtful; see the notes after them.", "structure": {"cell": {"a": 12.216, "b": 4.788, "c": 8.337}, "sites": [["Eu", "4c", 0.1729, 0.25, 0.129], ["I", "4c", 0.3815, 0.25, 0.8815], ["I", "4c", 0.3938, 0.25, 0.3712]], "relaxed_in": "r²SCAN+rVV10", "starting_structure": "a measured one from the Crystallography Open Database"}, "values": {"electronic_permittivity": 3.95, "refractive_index": 1.99, "principal_refractive_indices": [1.967, 1.986, 2.009], "birefringence": 0.042, "reflectance_below_the_gap": 0.109, "electronic_polarisability_Å3_per_formula_unit": 14.4, "electronic_permittivity_tensor": [[3.94, 0, 0], [0, 3.87, 0], [0, 0, 4.04]], "born_charges_e": [{"site": "Eu", "mean": 2.42, "tensor": [[2.37, 0, 0.23], [0, 2.39, 0], [0.01, 0, 2.52]]}, {"site": "I1", "mean": -1.19, "tensor": [[-0.92, 0, 0.29], [0, -1.27, 0], [0.27, 0, -1.36]]}, {"site": "I2", "mean": -1.24, "tensor": [[-1.45, 0, -0.15], [0, -1.12, 0], [-0.16, 0, -1.15]]}]}, "ground_state": {"method": "r²SCAN+rVV10", "program": "dft", "energy_above_hull_meV_per_atom": 0, "magnetic_order": "ferromagnetic"}, "notes_on_the_results": {"notes": ["Those differ slightly, which adds to the error of any difference between the runs, and can by itself fail a check.", "The field's first k-mesh was too coarse, so HSE06's response is from a finer one.", "Where the gap without exact exchange is narrow or closed, as it is here, HSE06's electronic permittivity can be far off."]}, "run_times": {"this_property": ["HSE06 single point (12 atoms, 24 k-points, spin-polarised): 83 s on 16 vCPUs (AMD EPYC).", "HSE06 DFPT permittivity and Born charges with their ground state (12 atoms, 24 k-points, spin-polarised): 72 min on 32 vCPUs (AMD EPYC).", "PBEsol+U single point, 2 runs (12 atoms, spin-polarised): 27 s (24 k-points) and 47 s (96 k-points) on 4 vCPUs (AMD EPYC).", "PBEsol+U single point with band energies (12 atoms, 96 k-points, bands at 54 k-points, spin-polarised): 31 s on 16 vCPUs (AMD EPYC).", "PBEsol+U single point with band energies (12 atoms, 96 k-points, bands at 4 k-points, spin-polarised): 48 s on 4 vCPUs (AMD EPYC).", "PBEsol+U DFPT permittivity and Born charges with their ground state (12 atoms, 24 k-points, spin-polarised): 3.5 min on 16 vCPUs (AMD EPYC).", "PBEsol+U DFPT permittivity and Born charges with their ground state (12 atoms, 24 k-points, further k-points of its own for the field's response, spin-polarised): 70 s on 16 vCPUs (AMD EPYC).", "HSE06 DFPT permittivity and Born charges with their ground state (12 atoms, 72 k-points, further k-points of its own for the field's response, spin-polarised): 42 min on 32 vCPUs (AMD EPYC).", "Together these used 63 vCPU-hours."]}}